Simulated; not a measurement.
{"formula": "SrV2O2F8", "space_group": "C2/m", "property": "refractive index and optical absorption", "method": {"name": "r²SCAN+rVV10 by independent particles, moved to HSE06's gap, without excitons, local fields, phonons or spin–orbit coupling", "program": "dft", "known_error": "In our tests on 54 crystals with direct gaps over 1.2 eV, it missed the refractive index measured below the gap by 3% on average, while Abbe numbers were about a quarter too high, and absorption near the edge was often only half the measured."}, "notes": ["Local fields would lower the index and the absorption most for light polarised perpendicular to its layers. In our tests on four layered semiconductors, that index less the one within the layers was 0.2 to 0.6 too high, so a large birefringence may be half the real one, and a small one many times too small or of the wrong sign.", "The onsets share the error of HSE06's gap. In our tests on 35 oxides of early transition metals to which it gave over 4 eV, HSE06's gap was always wider than the measured one, mostly an edge of absorption, by 1.0 eV on average.", "The remaining notes are on the crystal's structure and ground state.", "In our tests on thirteen oxides of pentavalent V, the gap in r²SCAN was from 13% narrower than the measured one to 30% wider, and more often wider."], "structure": {"cell": {"a": 7.466, "b": 7.638, "c": 7.207, "beta": 116.1}, "sites": [["Sr", "2a", 0, 0, 0], ["V", "4i", 0.3461, 0, 0.7369], ["O", "4i", 0.3223, 0, 0.5116], ["F", "4i", 0.0954, 0, 0.7103], ["F", "4i", 0.3801, 0, 0.0963], ["F", "8j", 0.1433, 0.2683, 0.2048]], "relaxed_in": "r²SCAN+rVV10", "starting_structure": "a guess, made by putting other elements into another crystal's structure, and relaxing or resizing it with learned potentials"}, "values": {"refractive_index_at_long_wavelengths": 1.65, "electronic_permittivity": 2.73, "refractive_index_at_589_nm": 1.68, "refractive_index_at_589_nm_by_polarisation": {"nearly perpendicular to the bc plane": 1.6, "along b": 1.62, "at 3° from c": 1.8}, "birefringence_at_long_wavelengths": 0.191, "birefringence_at_589_nm": 0.204, "abbe_number": 37, "onset_of_direct_absorption_at_1_per_μm_eV": 5.33, "onset_above_band_gap_eV": 0.07, "onset_of_direct_absorption_at_10_per_μm_eV": 6.32, "direct_absorption_at_589_nm_per_μm": 0, "efficiency_of_an_ideal_solar_cell_0.5_μm_thick_by_direct_absorption_percent": 0.0}, "ground_state": {"method": "r²SCAN+rVV10", "program": "dft", "energy_above_hull_meV_per_atom": 0, "magnetic_order": "none"}, "notes_on_the_results": {"notes": ["Every transition is moved up by 1.63 eV, which makes the least direct gap 5.27 eV, as in HSE06. That is also its band gap.", "The transition across r²SCAN+rVV10's least direct gap, at Γ, is forbidden or nearly so: its Kane energy 2|p|²/m is under 0.01 eV. The first transition at that point whose mean Kane energy is 1 eV or more lies 1.64 eV higher.", "Some polarisation reaches 1 per μm at 5.31 eV, and at 6.64 eV all of them do, a spread of 1.33 eV. The first polarisation lies at 52° from a and the last at 11° from c, 54° apart.", "Up to 12 eV, the mean ε₂, smoothed, has peaks of 6.7 at 6.9 eV, 2.1 at 7.6 eV, 2.3 at 9.1 eV and 5.0 at 10.4 eV."]}, "run_times": {"this_property": ["HSE06 single point with band energies (13 atoms, 45 k-points, bands at 5 k-points): 21 s on 16 vCPUs (AMD EPYC).", "r²SCAN+rVV10 single point with independent-particle optics, 2 runs (13 atoms, 96 k-points): 24 s (1 k-point for the optics, 39 empty bands) and 3.9 min (55 empty bands) on 4 vCPUs (AMD EPYC).", "Together these used 23 vCPU-minutes."]}}